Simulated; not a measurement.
{"formula": "V4Cr3Co", "space_group": "Pmmm", "property": "plasma frequency and Fermi velocity", "method": {"name": "r²SCAN", "program": "The DFT code and BoltzTraP2 26.3.1", "known_error": "In our tests on 28 metals, its plasma frequencies missed the measured ones by 13% in the median and were mostly too high, most of all in the magnets Fe and FeSn, at 1.7 and 2.6 times the measured."}, "notes": ["BoltzTraP2 interpolated the bands from 350 irreducible k-points. The sums over the Fermi surface are at 300 K, without spin–orbit coupling. The plasma frequency is Drude's, unscreened. All electrons are taken to have one mean free path λ, which isn't calculated. Correlations that make electrons heavier are left out.", "These are the figures of the magnetic order that is given, and can change much with that order.", "The remaining notes are on the crystal's structure and ground state.", "r²SCAN puts the magnetic metals Cr, Fe and Co too low in energy beside many of their compounds, so one that has been made can seem unstable, most of all where that element is among its competing phases.", "r²SCAN can give a metal moments that are too large, or that the real one lacks, and can choose the wrong order."], "caution": "The crystal's structure or ground state is in some doubt; see the notes after the results.", "structure": {"cell": {"a": 2.94, "b": 4.128, "c": 8.202}, "sites": [["V", "1a", 0, 0, 0], ["V", "1c", 0, 0, 0.5], ["V", "2r", 0, 0.5, 0.2497], ["Cr", "1f", 0.5, 0.5, 0], ["Cr", "2s", 0.5, 0, 0.2553], ["Co", "1h", 0.5, 0.5, 0.5]], "relaxed_in": "r²SCAN", "starting_structure": "a calculated one from the Alexandria database"}, "values": {"plasma_frequency_eV": 4.29, "rms_fermi_velocity_1e5_m_per_s": 4.34, "resistivity_times_mean_free_path_1e-16_ohm_m2": 12.8, "lowest_plasma_frequency_eV": 4.05, "highest_plasma_frequency_eV": 4.43, "resistivity_times_mean_free_path_along_best_axis_1e-16_ohm_m2": 11.8, "resistivity_times_mean_free_path_along_worst_axis_1e-16_ohm_m2": 14.9, "spin_polarisation_of_current_percent": -23}, "ground_state": {"method": "r²SCAN", "program": "dft", "energy_above_hull_meV_per_atom": 46, "magnetic_order": "ferrimagnetic", "kind_of_order_is_decided_in_this_method": false}, "notes_on_the_results": {"notes": ["The plasma frequency is 4.43 eV along a, 4.39 along b and 4.05 along c, with a root mean square of 4.29.", "The resistivity times λ is 11.8 × 10⁻¹⁶ Ω m² along a, 12.1 along b and 14.9 along c, with a harmonic mean of 12.8.", "The mean plasma frequency is 2.66 eV for the majority spin and 3.37 eV for the minority spin, which add in squares. In these sums the two spins have 0.17 and 0.29 states per eV and atom, with root-mean-square velocities of 4.39 and 4.30 × 10⁵ m/s. With one relaxation time, the current's spin polarisation is 23%, in favour of the minority spin.", "The remaining notes are on the crystal's structure and ground state.", "The magnetic order is undecided, since the lowest states are too close to rank with confidence."]}, "run_times": {"this_property": ["r²SCAN single point with band energies, 3 runs (8 atoms, 864 k-points, spin-polarised): from 17 s (bands at 138 k-points) to 23 s (bands at 320 k-points) on 16 vCPUs (AMD EPYC), summing to 60 s.", "BoltzTraP2, band interpolation and Boltzmann transport, 2 runs (8 atoms): 6 s (17 bands, 138 irreducible k-points) and 7 s (19 bands, 350 irreducible k-points) on 4 vCPUs (AMD EPYC).", "Together these used 17 vCPU-minutes."]}}